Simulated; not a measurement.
{"formula": "CsAuS2", "space_group": "P4/mbm", "property": "effective masses", "method": {"name": "r²SCAN+rVV10 without spin–orbit coupling or phonons, as the bare bands' conductivity masses, averaged over each edge's carriers at 300 K", "program": "The DFT code and BoltzTraP2 26.3.1"}, "notes": ["A carrier's mass is the harmonic mean over directions.", "The distance to the next band is the least at one k-point, among the states within 0.1 eV of the edge.", "Spin–orbit coupling splits a degenerate valence top, and can make the holes' density-of-states mass lighter.", "Coordinates of k are in the reciprocal axes of the conventional cell.", "The remaining notes are on the crystal's structure and ground state.", "The gap in r²SCAN+rVV10 is typically 20 to 30% too narrow, by our tests."], "caution": "Some of these results are doubtful; see the notes after them.", "values": {"electron_mass_mₑ": 0.65, "electron_masses_by_direction_mₑ": {"in the ab plane": 1.8, "along c": 0.29}, "electron_density_of_states_mass_mₑ": 2.2, "effective_density_of_conduction_states_at_300_K_per_cm3": 8.4e+19, "conduction_bottom_at": "near k = (0.5, 0.48, 0.25)", "distance_to_the_next_conduction_band_eV": 0.0, "hole_mass_mₑ": 1.2, "hole_masses_by_direction_mₑ": {"in the ab plane": 1.3, "along c": 1.1}, "hole_density_of_states_mass_mₑ": 2.1, "effective_density_of_valence_states_at_300_K_per_cm3": 7.4e+19, "valence_top_at": "M", "distance_to_the_next_valence_band_eV": 0.0}, "structure": {"cell": {"a": 7.973, "c": 3.581}, "sites": [["Cs", "2a", 0, 0, 0], ["Au", "2d", 0, 0.5, 0], ["S", "4h", 0.1377, 0.6377, 0.5]], "relaxed_in": "r²SCAN+rVV10", "starting_structure": "a calculated one, made by putting other elements into a structure from the Materials Project or the Crystallography Open Database and relaxing it with the learned potential PET-OMat"}, "ground_state": {"method": "r²SCAN+rVV10", "program": "dft", "energy_above_hull_meV_per_atom": 0, "magnetic_order": "none"}, "notes_on_the_results": {"notes": ["Two bands meet at the conduction bottom, to within 5 meV.", "Two bands meet at the valence top, to within 5 meV.", "The gap of these bands, 1.19 eV, is well under HSE06's with spin–orbit coupling, 2.01, so a light band's mass is probably too light."], "on_the_method": {"known_error": "These bands' gap is far from HSE06's, which our tests don't cover, and a light band's mass can then be off by a factor of two or more."}}, "run_times": {"this_property": ["r²SCAN+rVV10 single point with band energies, 3 runs (8 atoms, 63 k-points): from 11 s (bands at 1 k-point) to 19 s (bands at 76 k-points) on 4 vCPUs (Intel Xeon), summing to 49 s.", "r²SCAN+rVV10 single point with band energies, 4 runs (8 atoms, 63 k-points): from 8 s (bands at 251 k-points) to 12 s (bands at 320 k-points) on 16 vCPUs (Intel Xeon), summing to 41 s.", "BoltzTraP2, band interpolation and Boltzmann transport (8 atoms, 4 bands, 499 irreducible k-points): 10 s on 4 vCPUs (AMD EPYC).", "Together these used 15 vCPU-minutes."]}}